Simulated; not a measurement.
{"formula": "ZrGeSeS3", "space_group": "Cmc2_1", "property": "orbital make-up of the electronic states", "method": {"name": "r²SCAN+rVV10, with Löwdin's projections of the states", "program": "our DFT code", "known_error": "In our tests on 61 crystals, our DFT code and VASP agreed within 0.05 eV on a centre and 1 point on a share nine times in ten, but another choice of orbitals often changes a share by 10 to 60% of itself, and typically moves a centre by 0.1 eV, or by 0.3 for an early metal's d and 0.7 for a metal's p."}, "notes": ["Our DFT code projects the states on free atoms' orbitals, made orthogonal by Löwdin's method, and our own script averages over energy, so counts and shares are approximate.", "A shell's centre is the mean energy of the middle 80% of its filled states, over all its element's atoms, and its marks are the means around their 10% and 90% points. Its count includes its share of the bonds, so a formally empty shell has one too.", "Energies are from the valence-band top, and states are counted down to −17 eV. A shell may have gaps between its marks, so its centre is a mean and needn't be a level. Weight in a distant band can pull a mark far out, and the centre too.", "The shares of the highest filled and the lowest empty state are means over any states that are degenerate with them. Those within 0.3 eV can differ, since a flatter band nearby can outweigh that state.", "The rest of the states lies in shells that aren't named, such as most elements' outer s, or in no orbital, as between the atoms. Most metals' empty p shells aren't projected on, so their neighbours' counts and shares take in part of that weight.", "These states are calculated without spin–orbit coupling, which would split Se 4p."], "caution": "The crystal's structure or ground state is in some doubt; see the notes after the results.", "structure": {"cell": {"a": 3.624, "b": 14.328, "c": 10.374}, "sites": [["Zr", "4a", 0, 0.1512, 0], ["Ge", "4a", 0, 0.2805, 0.2076], ["Se", "4a", 0, 0.216, 0.4263], ["S", "4a", 0, 0.1177, 0.7422], ["S", "4a", 0, 0.4085, 0.6614], ["S", "4a", 0, 0.4793, 0.4863]], "relaxed_in": "r²SCAN+rVV10", "starting_structure": "a calculated one from the Open Quantum Materials Database"}, "values": {"filled_shells": {"Zr 4d": {"electrons_per_atom": 2.8, "centre_eV": null, "lower_mark_eV": null, "upper_mark_eV": -1.3}, "Ge 4s": {"electrons_per_atom": 1.5, "centre_eV": -8.17, "lower_mark_eV": -14.1, "upper_mark_eV": -2.4}, "Ge 4p": {"electrons_per_atom": 2.2, "centre_eV": null, "lower_mark_eV": null, "upper_mark_eV": -1.4}, "Se 4p": {"electrons_per_atom": 4.5, "centre_eV": -2.7, "lower_mark_eV": -5.3, "upper_mark_eV": -1.2}, "S 3p": {"electrons_per_atom": 4.3, "centre_eV": -3.76, "lower_mark_eV": -6.7, "upper_mark_eV": -1.5}}, "shares_within_0.3_eV_of_the_valence_band_top_percent": {"S 3p": 41, "Se 4p": 20, "Zr 4d": 15, "Ge 4p": 13, "Ge 4s": 9, "the rest": 3}, "shares_within_0.3_eV_of_the_conduction_band_bottom_percent": {"Zr 4d": 69, "S 3p": 14, "Se 4p": 5, "Ge 4p": 4, "Ge 4s": 1, "the rest": 8}, "shares_of_the_highest_filled_state_percent": {"S 3p": 42, "Se 4p": 20, "Zr 4d": 14, "Ge 4p": 12, "Ge 4s": 9, "the rest": 3}, "shares_of_the_lowest_empty_state_percent": {"Zr 4d": 66, "S 3p": 15, "Ge 4p": 5, "Se 4p": 3, "Ge 4s": 3, "the rest": 8}}, "ground_state": {"method": "r²SCAN+rVV10", "program": "our DFT code", "energy_above_hull_meV_per_atom": 76, "magnetic_order": "none"}, "notes_on_the_results": {"notes": ["Part of Zr 4d lies far down, among the s bands, which pull its lower mark down to −10.4 eV, and can pull its centre too, which comes out at −3.51 eV, so neither is given as a value.", "Part of Ge 4p lies far down, among the s bands, which pull its lower mark down to −13.4 eV, and can pull its centre too, which comes out at −4.87 eV, so neither is given as a value.", "The remaining notes are on the crystal's structure and ground state.", "At its size, the gap in r²SCAN+rVV10 is typically 20 to 40% too narrow, by our tests, and can be under half the real one."]}, "run_times": {"this_property": ["Our DFT code, r²SCAN+rVV10 single point with density of states (12 atoms, 192 k-points, 1,536-point k-mesh for the density of states): 71 s on 16 vCPUs (AMD EPYC)."]}}